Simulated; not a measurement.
{"formula": "ZrRhZn", "space_group": "P-62m", "property": "plasma frequency and Fermi velocity", "method": {"name": "r²SCAN", "program": "The DFT code and BoltzTraP2 26.3.1", "known_error": "In our tests on 28 metals, its plasma frequencies missed the measured ones by 13% in the median and were mostly too high, most of all in the magnets Fe and FeSn, at 1.7 and 2.6 times the measured."}, "notes": ["BoltzTraP2 interpolated the bands from 4953 irreducible k-points. The sums over the Fermi surface are at 300 K, without spin–orbit coupling. The plasma frequency is Drude's, unscreened. All electrons are taken to have one mean free path λ, which isn't calculated. Correlations that make electrons heavier are left out."], "caution": "The crystal's structure or ground state is in some doubt; see the notes after the results.", "structure": {"cell": {"a": 7.189, "c": 3.358}, "sites": [["Zr", "3f", 0.3961, 0, 0], ["Rh", "1a", 0, 0, 0], ["Rh", "2d", "1/3", "2/3", 0.5], ["Zn", "3g", 0.73, 0, 0.5]], "relaxed_in": "r²SCAN", "starting_structure": "a calculated one from the Alexandria database"}, "values": {"plasma_frequency_eV": 3.14, "rms_fermi_velocity_1e5_m_per_s": 3.05, "resistivity_times_mean_free_path_1e-16_ohm_m2": 16.2, "lowest_plasma_frequency_eV": 2.81, "highest_plasma_frequency_eV": 3.71, "resistivity_times_mean_free_path_along_best_axis_1e-16_ohm_m2": 12.6, "resistivity_times_mean_free_path_along_worst_axis_1e-16_ohm_m2": 18.8}, "ground_state": {"method": "r²SCAN", "program": "dft", "energy_above_hull_meV_per_atom": 60, "magnetic_order": "none"}, "notes_on_the_results": {"notes": ["The plasma frequency is 2.81 eV in the ab plane and 3.71 along c, with a root mean square of 3.14. On their own k-mesh, these sums have 0.68 states per eV and atom at the Fermi level.", "The resistivity times λ is 18.8 × 10⁻¹⁶ Ω m² in the ab plane and 12.6 along c, with a harmonic mean of 16.2.", "The remaining notes are on the crystal's structure and ground state.", "The crystal lies 60 meV per atom above another structure of this formula, one from Alexandria in space group Cmcm."]}, "run_times": {"this_property": ["r²SCAN single point with band energies, 2 runs (9 atoms, 432 k-points): 24 s (bands at 64 k-points) and 60 s (bands at 132 k-points) on 4 vCPUs (Intel Xeon).", "r²SCAN single point with band energies, 13 runs (9 atoms, 432 k-points): from 13 s (bands at 320 k-points) to 53 s (bands at 1,239 k-points) on 16 vCPUs, summing to 5.4 min.", "BoltzTraP2, band interpolation and Boltzmann transport, 5 runs (9 atoms, 7 bands): from 4 s (64 irreducible k-points) to 38 s (1,960 irreducible k-points) on 4 vCPUs (AMD EPYC), summing to 63 s.", "BoltzTraP2, band interpolation and Boltzmann transport (9 atoms, 7 bands, 4,953 irreducible k-points): 2.4 min on 32 vCPUs (AMD EPYC).", "Together these used 2.9 vCPU-hours."]}}